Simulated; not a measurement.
{"formula": "MgZnO2", "space_group": "Pmc2_1", "property": "a dopant's or impurity's charge states, levels and formation energy", "of": {"defect": "Pb on Mg's site"}, "series": ["Guests on Mg's site in MgZnO2 (Pmc2_1)", "Pb on Mg's site in different crystals"], "results": {"r²SCAN": {"method": {"name": "r²SCAN supercell at one k-point, searched from several starting structures in PBEsol, corrected for its size, and set against HSE06's band edges, with the energies of the states that are stable or nearly so from a larger supercell of 160 atoms", "program": "VASP 6.6.1 for the supercells and the alignment of the band edges, and our DFT code for the host's permittivities, gap in HSE06 and competing phases, with our own scripts for the search, the relaxations and the size correction", "known_error": "As it's run here, against 16 measured levels of s and p elements on a site (12 in Si or Ge), this method was 0.09 eV off on average, or 7% of the gap (34% at worst), where guessing mid-gap is 31% off. That passed our mark. It gave no value for 2 more. The tests of the method as it's run here weren't blind: the calculation, and our rules for which values count, were refined after results on those cases had been seen, though nothing was fitted to them. Formation energies were checked only for 8 interstitial 3d metals in Si, and were 0.43 eV (16%) from measured ones on average, and mostly too low.", "formation_energies": "They are VASP's, all lowered by 0.15 eV, which is our DFT code's difference from it on single points at a charge of +1, each with its own elements. That is because VASP's PAW files here are lighter."}, "values": {"host_band_gap_in_HSE06_eV": 3.87, "stable_charges": [2, 1, 0], "further_charges_may_be_stable": true, "transition_levels": [{"charges": "+2/+1", "above_valence_band_eV": 1.39, "below_conduction_band_eV": 2.48}, {"charges": "+1/0", "above_valence_band_eV": 1.97, "below_conduction_band_eV": 1.9}], "formation_energy_with_fermi_level_at_valence_band_top_eV": {"+2": -2.27, "+1": -0.88, "0": 1.08}, "formation_energy_with_fermi_level_in_mid_gap_eV": 1.05, "growth_for_these_energies": {"favours_the_defect": "most", "chemical_potentials_from_elements_at_0_K_eV": {"Pb": 0.0, "Mg": -3.45}, "in_equilibrium_with": ["the phases into which the crystal would decompose, in its place", "solid PbO from the Materials Project", "solid MgO from the Materials Project"]}, "unpaired_electrons": {"+2": 0, "+1": 1, "0": 0}, "capture_of_a_carrier": {"charge_before": 0, "captures": "hole", "zero_phonon_line_eV": 1.97, "relaxation_energy_eV": 0.89, "mean_phonon_energy_meV": null, "huang_rhys_factor": null, "classical_barrier_to_nonradiative_capture_eV": 0.33, "emission_peak_if_radiative_eV": 1.08, "emission_width_at_300_K_eV": null}}, "bader_charges": {"method": "Bader's partition of r²SCAN's density in our DFT code, on VASP's structures and spins, in units of e. They are usually much smaller than formal charges.", "by_the_cell's_charge": {"+2": {"guest": 1.99, "atom_that_it_replaces": 1.74, "nearest_neighbours": [{"element": "O", "count": 4, "mean_charge": -1.26, "in_the_perfect_crystal": -1.5}]}, "+1": {"guest": 1.57, "atom_that_it_replaces": 1.74, "nearest_neighbours": [{"element": "O", "count": 4, "mean_charge": -1.3, "in_the_perfect_crystal": -1.5}]}, "0": {"guest": 1.26, "atom_that_it_replaces": 1.74, "nearest_neighbours": [{"element": "O", "count": 4, "mean_charge": -1.39, "in_the_perfect_crystal": -1.5}]}}}, "second_code": {"method": "Our DFT code repeated the stable states in r²SCAN as single points on VASP's structures and spins, with its own PAW files and its own energies of the elements. It then searched each for a lower electronic state, with the spin free and the atoms held. The structures, the band edges, any change in a larger supercell and any hydrogen-like estimate are taken from the first calculation, so those aren't checked.", "levels_above_valence_band": {"(+2/+1)": {"VASP_eV": 1.39, "dft_eV": 1.46, "difference_as_percent_of_the_gap": 1.8}, "(+1/0)": {"VASP_eV": 1.97, "dft_eV": 2.01, "difference_as_percent_of_the_gap": 1.1}}, "formation_energy_from_the_elements_in_mid_gap": {"VASP_eV": 4.65, "dft_eV": 4.5, "difference_as_percent": -3.2}, "search_by_charge": {"+2": "It found no state more than 0.05 eV lower.", "+1": "It found no state more than 0.05 eV lower.", "0": "It found no state more than 0.05 eV lower."}}, "g0w0": {"method": "Our DFT code ran G₀W₀ from r²SCAN, without spin–orbit coupling, on the host's own cell, with a k-mesh of 4×3×3, and on the defect's closed shells, with the supercell's 64 sites and one k-point. A closed shell's quasiparticle gives the level with the atoms held, and our own code corrects that for the cell's size, taking its charge as a point. VASP's energy of the relaxation that follows is added where an electron leaves, and subtracted where one arrives. A level that takes several electrons at once is the mean of its steps. These levels weren't converged in the cell's size or checked against measurements, and a d or f level can depend strongly on the functional from which G₀W₀ starts.", "host's_gap_eV": 4.8, "levels": {"(+2/+1)": {"r²SCAN's_level_as_percent_of_HSE06's_gap": 36, "G₀W₀'s_level_above_its_valence_band_eV": 1.75, "as_percent_of_its_gap": 36, "steps": [{"from_charge": 2, "to_charge": 1, "G₀W₀'s_level_with_the_atoms_held_eV": 2.71, "r²SCAN's_relaxation_energy_eV": 0.99, "change_in_a_larger_supercell_eV": 0.03}]}, "(+1/0)": {"r²SCAN's_level_as_percent_of_HSE06's_gap": 51, "G₀W₀'s_level_above_its_valence_band_eV": 2.29, "as_percent_of_its_gap": 48, "steps": [{"from_charge": 0, "to_charge": 1, "G₀W₀'s_level_with_the_atoms_held_eV": 1.36, "r²SCAN's_relaxation_energy_eV": 0.89, "change_in_a_larger_supercell_eV": 0.04}]}}}}, "HSE06": {"method": {"name": "HSE06 supercell at one k-point, with the atoms relaxed from where r²SCAN left them after a search in PBEsol, and corrected for its size, with r²SCAN's changes of energy in a larger supercell of 160 atoms", "program": "Our DFT code, after the semilocal runs in VASP 6.6.1, with our own scripts for the search, the relaxations and the size correction", "known_error": "As it's run here, against 18 measured levels of s and p elements on a site (13 in Si or Ge), this method was 0.08 eV off on average, or 9% of the gap (36% at worst), and mostly too high, where guessing mid-gap is 32% off. That passed our mark. The tests of the method as it's run here weren't blind: the calculation, and our rules for which values count, were refined after results on those cases had been seen, though nothing was fitted to them."}, "values": {"host_band_gap_eV": 3.87, "stable_charges": [2, 1, 0], "further_charges_may_be_stable": true, "transition_levels": [{"charges": "+2/+1", "above_valence_band_eV": 1.52, "below_conduction_band_eV": 2.35}, {"charges": "+1/0", "above_valence_band_eV": 2.0, "below_conduction_band_eV": 1.86}], "capture_of_a_carrier": {"charge_before": 0, "captures": "hole", "zero_phonon_line_eV": 2.0, "relaxation_energy_eV": 1.05, "mean_phonon_energy_meV": 47, "huang_rhys_factor": 22.6, "classical_barrier_to_nonradiative_capture_eV": 0.21, "emission_peak_if_radiative_eV": 0.95, "emission_width_at_300_K_eV": 0.62}}}, "DD-RSH-CAM": {"method": {"name": "DD-RSH-CAM supercell at one k-point, with the atoms relaxed from where r²SCAN left them after a search in PBEsol, and corrected for its size, with r²SCAN's changes of energy in a larger supercell of 160 atoms", "program": "Our DFT code, after the semilocal runs in VASP 6.6.1, with our own scripts for the search, the relaxations and the size correction", "known_error": "As it's run here, against 16 measured levels of s and p elements on a site (13 in Si or Ge), this method was 0.10 eV off on average, or 10% of the gap (42% at worst), and mostly too high, where guessing mid-gap is 31% off. That passed our mark. It gave no value for 2 more. The tests of the method as it's run here weren't blind: the calculation, and our rules for which values count, were refined after results on those cases had been seen, though nothing was fitted to them."}, "values": {"host_band_gap_eV": 5.73, "stable_charges": [2, 1, 0], "further_charges_may_be_stable": true, "transition_levels": [{"charges": "+2/+1", "above_valence_band_eV": 2.88, "below_conduction_band_eV": 2.85}, {"charges": "+1/0", "above_valence_band_eV": 3.38, "below_conduction_band_eV": 2.35}], "capture_of_a_carrier": {"charge_before": 1, "captures": "hole", "zero_phonon_line_eV": 2.88, "relaxation_energy_eV": 1.19, "mean_phonon_energy_meV": 65, "huang_rhys_factor": 18.4, "classical_barrier_to_nonradiative_capture_eV": 0.6, "emission_peak_if_radiative_eV": 1.69, "emission_width_at_300_K_eV": 0.71}}}}, "agreement": "The functionals r²SCAN, HSE06 and DD-RSH-CAM agree that this defect can turn positive (a donor level), and that it is stable at a charge of +2, +1 and 0. A level counts here however deep it is, and needn't dope the crystal. Further charges may be stable in each. Of the levels that can be compared, (+2/+1) differs most: r²SCAN, HSE06 and DD-RSH-CAM put it 36%, 39% and 50% of the way up their gaps, and differ by 14% of the gap. These results aren't independent: the hybrids start from r²SCAN's structures and spins, or from each other's, and try no other charge, and r²SCAN takes HSE06's band edges.", "formation_energy_from_the_elements_in_mid_gap": {"about": "The guest comes from its element at 0 K, and any atom that it replaces returns to its own, so no compound limits their chemical potentials. The Fermi level is in the middle of HSE06's gap, and each method has its own lowest charge there. The elements have r²SCAN's structures and magnetic orders in each method, but for weak moments and moves worth under 0.05 eV, and any change that r²SCAN found in a larger supercell is added in each. Unless it's noted otherwise, the r²SCAN and rev-vdW-DF2 values are VASP's, shifted by our DFT code's difference from it on single points in r²SCAN. The HSE06 value comes from the same code and supercells as its levels, with no dispersion forces. The rev-vdW-DF2 value comes from single points in VASP on r²SCAN's structures and spins, at each charge within 0.5 eV of the lowest in r²SCAN. HSE06's and rev-vdW-DF2's formation energies haven't been checked against measurements.", "r²SCAN": {"program": "VASP, shifted towards our DFT code", "charge": 1, "energy_eV": 4.5}, "HSE06": {"program": "our DFT code", "charge": 1, "energy_eV": 4.75, "by_charge_with_fermi_level_at_valence_band_top_eV": {"+2": 1.3, "+1": 2.82, "0": 4.82}}, "rev-vdW-DF2": {"program": "VASP, shifted towards our DFT code", "charge": 1, "energy_eV": 4.46}, "agreement": {"on_the_sign": "they agree", "spread_eV": 0.29, "spread_as_percent_of_the_mean_size": 6}}, "explaining_quantities": {"about": "These are for the first supercell, and the charges that came out stable, except those whose energy is only an estimate. Each functional relaxes from the last one's structure, and stops once it's predicted to gain under 8 meV more (16 in r²SCAN, after its first step), so distances may be a few hundredths of an Å off its own minimum, or still the last one's. One k-point can split bonds that should be equal, by as much as 6% for a soft centre in a narrow gap, and so a splitting of that size doesn't show a real distortion. A guest's move off its site may be false too. Orbitals are Kohn–Sham ones at the supercell's one k-point, which misses the band edges, and count from that functional's own valence-band top with no correction for the cell's charge, so they aren't transition levels. The nearest atoms needn't all be bonded.", "host_band_edges_on_r²SCAN's_structure_with_the_mean_potentials_aligned": {"r²SCAN": {"valence_band_top_eV": 0.0, "conduction_band_bottom_eV": 2.66}, "HSE06": {"valence_band_top_eV": -0.92, "conduction_band_bottom_eV": 2.95}}, "host_static_permittivity_in_r²SCAN_principal_values": [6.5, 6.9, 7.7], "r²SCAN": {"moments_and_shares": "within VASP's atomic spheres", "nearest_atoms_of_the_replaced_atom_Å": {"O": [1.96, 1.96, 1.97, 1.97]}, "by_charge": {"+2": {"nearest_atoms_Å": {"O": [2.06, 2.06, 2.06, 2.09]}, "guest_off_its_site_Å": 0.07, "largest_move_of_a_host_atom_Å": 0.15, "the_cell's_moment_μB": 0, "highest_filled_orbital": {"eV": -0.17, "percent_on_the_guest": 0}, "lowest_empty_orbital": {"eV": 1.6, "percent_on_the_guest": 26}}, "+1": {"no_atom_moved_in_this_functional": true, "nearest_atoms_Å": {"O": [2.19, 2.19, 2.2, 2.23]}, "guest_off_its_site_Å": 0.03, "largest_move_of_a_host_atom_Å": 0.27, "the_cell's_moment_μB": 1, "moment_on_the_guest_μB": 0.15, "highest_filled_orbital": {"eV": 0.88, "percent_on_the_guest": 24}, "lowest_empty_orbital": {"eV": 1.59, "percent_on_the_guest": 23}}, "0": {"nearest_atoms_Å": {"O": [2.28, 2.28, 2.29, 2.54]}, "guest_off_its_site_Å": 0.17, "largest_move_of_a_host_atom_Å": 0.74, "the_cell's_moment_μB": 0, "highest_filled_orbital": {"eV": 0.87, "percent_on_the_guest": 19}, "lowest_empty_orbital": {"eV": 3.61, "percent_on_the_guest": 5}}}}, "HSE06": {"moments_and_shares": "Hirshfeld's and Voronoi's, in our DFT code", "nearest_atoms_of_the_replaced_atom_Å": {"O": [1.96, 1.96, 1.97, 1.98]}, "by_charge": {"+2": {"nearest_atoms_Å": {"O": [2.05, 2.05, 2.05, 2.08]}, "guest_off_its_site_Å": 0.06, "largest_move_of_a_host_atom_Å": 0.14, "the_cell's_moment_μB": 0, "highest_filled_orbital": {"eV": -0.18, "percent_on_the_guest": 0}, "lowest_empty_orbital": {"eV": 2.93, "percent_on_the_guest": 26}}, "+1": {"nearest_atoms_Å": {"O": [2.17, 2.17, 2.18, 2.21]}, "guest_off_its_site_Å": 0.03, "largest_move_of_a_host_atom_Å": 0.25, "the_cell's_moment_μB": 1, "moment_on_the_guest_μB": 0.22, "highest_filled_orbital": {"eV": 1.47, "percent_on_the_guest": 26}, "lowest_empty_orbital": {"eV": 2.94, "percent_on_the_guest": 24}}, "0": {"nearest_atoms_Å": {"O": [2.26, 2.26, 2.27, 2.52]}, "guest_off_its_site_Å": 0.18, "largest_move_of_a_host_atom_Å": 0.73, "the_cell's_moment_μB": 0, "highest_filled_orbital": {"eV": 1.37, "percent_on_the_guest": 22}, "lowest_empty_orbital": {"eV": 4.84, "percent_on_the_guest": 4}}}}, "DD-RSH-CAM": {"moments_and_shares": "Hirshfeld's and Voronoi's, in our DFT code", "nearest_atoms_of_the_replaced_atom_Å": {"O": [1.96, 1.96, 1.96, 1.97]}, "by_charge": {"+2": {"nearest_atoms_Å": {"O": [2.03, 2.03, 2.04, 2.06]}, "guest_off_its_site_Å": 0.06, "largest_move_of_a_host_atom_Å": 0.14, "the_cell's_moment_μB": 0, "highest_filled_orbital": {"eV": -0.24, "percent_on_the_guest": 0}, "lowest_empty_orbital": {"eV": 4.98, "percent_on_the_guest": 25}}, "+1": {"nearest_atoms_Å": {"O": [2.16, 2.16, 2.16, 2.19]}, "guest_off_its_site_Å": 0.02, "largest_move_of_a_host_atom_Å": 0.23, "the_cell's_moment_μB": 1, "moment_on_the_guest_μB": 0.21, "highest_filled_orbital": {"eV": 2.03, "percent_on_the_guest": 30}, "lowest_empty_orbital": {"eV": 5.04, "percent_on_the_guest": 24}}, "0": {"nearest_atoms_Å": {"O": [2.24, 2.25, 2.25, 2.54]}, "guest_off_its_site_Å": 0.16, "largest_move_of_a_host_atom_Å": 0.74, "the_cell's_moment_μB": 0, "highest_filled_orbital": {"eV": 1.89, "percent_on_the_guest": 26}, "lowest_empty_orbital": {"eV": 6.73, "percent_on_the_guest": 4}}}}}, "structure": {"host": {"relaxed_in": "r²SCAN", "relaxed_by": "our DFT code", "cell": {"a": 3.265, "b": 5.614, "c": 5.153}, "sites": [["Mg", "2a", 0, 0.1706, 0], ["Zn", "2b", 0.5, 0.333, 0.5002], ["O", "2a", 0, 0.1638, 0.6163], ["O", "2b", 0.5, 0.3324, 0.1146]], "starting_structure": "an ordered model of a disordered alloy, made by putting other elements into a structure from the Materials Project or the Crystallography Open Database and relaxing it with the learned potential PET-OMat"}, "defect_in_r²SCAN": {"supercell_vectors_Å": [[-6.529, 5.614, 5.153], [-6.529, 5.614, -5.153], [-6.529, -5.614, 5.153]], "the_16_nearest_atoms_from_the_guest_by_charge_Å": {"+2": [["O", 1.71, 0.99, 0.56], ["O", -1.72, 0.99, 0.56], ["O", 0.0, -1.98, 0.59], ["O", 0.0, -0.01, -2.09], ["O", 0.0, -0.01, 2.98], ["Mg", 0.0, -1.95, 2.62], ["Zn", 1.69, 0.98, 2.64], ["Zn", -1.7, 0.98, 2.63], ["Mg", 3.34, 0.02, -0.08], ["Mg", -3.35, 0.02, -0.08], ["Mg", 0.0, -1.94, -2.73], ["Zn", 1.7, 0.99, -2.73], ["Zn", 1.72, -2.88, -0.09], ["Zn", -1.72, -2.89, -0.09], ["Zn", -1.71, 0.98, -2.73], ["Zn", 1.66, 2.93, -0.09]], "+1": [["O", 1.8, 1.05, 0.68], ["O", -1.8, 1.05, 0.68], ["O", 0.0, -2.08, 0.72], ["O", 0.0, -0.02, -2.23], ["O", 0.0, -0.01, 3.13], ["Zn", 1.7, 0.98, -2.66], ["Zn", -1.7, 0.98, -2.66], ["Zn", 1.67, 0.97, 2.69], ["Zn", -1.67, 0.97, 2.69], ["Mg", 0.0, -1.96, -2.69], ["Mg", 0.0, -1.94, 2.7], ["Zn", 1.69, -2.87, -0.01], ["Zn", -1.69, -2.87, -0.01], ["Mg", -3.34, 0.03, 0.0], ["Mg", 3.33, 0.03, 0.0], ["Zn", 1.66, 2.91, -0.01]], "0": [["O", -1.81, 1.04, 0.91], ["O", 1.82, 1.04, 0.91], ["O", 0.0, -2.08, 0.95], ["O", 0.0, -0.04, -2.54], ["Zn", -1.69, 0.97, -2.54], ["Zn", 1.7, 0.97, -2.54], ["Mg", 0.0, -1.99, -2.6], ["Zn", -1.64, -2.86, 0.18], ["Zn", 1.65, -2.86, 0.18], ["Mg", -3.3, 0.03, 0.18], ["Mg", 3.31, 0.03, 0.18], ["Zn", -1.67, 2.86, 0.18], ["Zn", 1.67, 2.86, 0.18], ["O", 0.0, -0.01, 3.44], ["Zn", -1.63, 0.94, 2.88], ["Zn", 1.63, 0.94, 2.88]]}}}, "notes": {"on all the methods": ["Charges from +2 to 0 were calculated, in a supercell of 64 atoms whose images lie 10.0 Å apart. There, at one mean-value k-point, away from Γ, VASP relaxed 27 defect structures with PBEsol, and then, with r²SCAN, the best at each charge that the defect held. A relaxation stops, often at its first step in the second functional, once it is predicted to gain under 4 meV more in the first or 8 meV in the second (16 after its first step), and that gain is counted. One that runs out of steps may have up to 50 meV left. The size correction (after Kumagai and Oba) uses a static permittivity of 6.5 to 7.7 by axis. Of the structures in PBEsol, 12 began from random distortions, at charges of +2, +1 and 0. Where PBEsol left other forms near the best there, the lowest few were relaxed in r²SCAN too. Last, two in PBEsol began from the best structure of a nearby charge. That stage found no clearly lower state that is counted.", "Spin–orbit coupling is left out, and could move a level in the 6p shell of Pb by half an eV or more, though hardly one in its 6s shell. No run was made at a negative charge, since the search stops where PBEsol shows no level of the defect's own for more electrons, so such a state isn't ruled out.", "Only the nearest neighbours are listed, so longer bonds may be left out.", "Every value leaves out spin–orbit coupling, which in r²SCAN hardly changes the host's gap.", "The host was relaxed with its symmetry kept. On a coarser k-mesh that both codes took, VASP's gap with the supercell's PAW files differs from our DFT code's in HSE06 by −0.040 eV (−1.0%), and in DD-RSH-CAM by −0.059 eV (−1.0%). The conduction-band bottom is set by our DFT code's gap, so depths below it from VASP's cells would change by as much against VASP's own.", "DD-RSH-CAM's share of exact exchange comes from the electronic permittivity in r²SCAN, and wasn't made self-consistent. Fitted to the screening in the random-phase approximation on r²SCAN's bands, its inverse range is 1.39 Å⁻¹.", "The search can still miss a lower structure. In 91 settled defects of a random sample, twelve further random starting structures at each charge that they held lowered the least energy at some Fermi level by over 0.1 eV in 11, in r²SCAN's first supercell. The median of those falls was 0.4 eV (17% of the gap), and the largest 1.9 eV. Counting unstable charges too, 27 of 424 states fell by over 0.1 eV. This record's values include no such further random structures.", "To scale any error here, 0.1 eV is 2.6% of this crystal's gap in HSE06. The tests and other runs of ours that the methods' notes cite mostly used earlier builds of the programs."], "on r²SCAN": ["Aligned by the mean electrostatic potential, HSE06's valence-band top lies 0.92 eV below r²SCAN's, and its conduction-band bottom 0.29 eV above r²SCAN's, whose gap is 2.66 eV with the supercell's settings. Unless it is said below, a deep level stays put while those edges move, so its depth changes by that edge's shift.", "With r²SCAN, VASP also relaxed the states that are stable or nearly so in a larger supercell, of 160 atoms whose images lie 13.1 Å apart, and corrected them likewise. That changed their energies by −0.06 eV at +2, −0.03 eV at +1 and +0.01 eV at 0. The results include those changes, while the structures and the relaxation that follows a capture are the first cell's. Any other charge takes the change of the nearest one that was repeated. Counting from the valence-band top, the first cell alone gave (+2/+1) at 1.36 eV; (+1/0) at 1.93 eV.", "At a charge of +2, it has 4 O at 2.06 to 2.09 Å, where Mg had 4 O at 1.97 Å. At a charge of +1, with one unpaired electron and 89% of the atoms' spin on four O and one Pb, it has 4 O at 2.19 to 2.23 Å, where Mg had 4 O at 1.97 Å. At a charge of 0, it has 4 O at 2.28 to 2.54 Å, where Mg had 4 O at 1.97 Å, and one O atom has moved 0.7 Å away from the defect's site.", "These energies put the crystal 51 meV per atom above its competing phases of other formulas, so it is taken as level with them, which narrows the chemical potentials' range or fixes them.", "At a charge of 0 the defect can capture a hole from the valence-band top, which frees 1.97 eV. The atoms then move, by 3.5 amu^½ Å in mass-weighted distance, and give 0.89 eV to phonons, so the emission peaks at 1.08 eV. Of that relaxation, 0.30 eV is the correction for the cell's size, mostly for the ions' polarisation beyond it. The motion and its forces are only those within the cell. The two states' parabolas cross 0.33 eV up, which is the classical barrier to capture without light. Any error in HSE06's gap passes into these energies. With the atoms held, the captured hole's level lies near its band as the supercell's own run has that, which needn't be at the edge from which these energies count. So it may be mixed with that band's states, which would weaken the forces, and the phonons' energy, the Huang–Rhys factor and any emission's width aren't settled. In our tests of an earlier version of this method in GaN, emission peaks were 0.15 to 0.9 eV too low, or 4 to 26% of its gap.", "O₂ is taken as no richer than at 1000 K and 1 bar, and all else is at 0 K. With the Fermi level less than 1.14 eV above the valence-band top its energy is below zero, so it would form until it had pushed the Fermi level back. No growth is in equilibrium with so unstable a crystal. ", "The size correction reaches 1.7 eV in the first supercell, so the energy at a charge of +2 is less sure. HSE06 often makes so wide a gap too narrow, by a few tenths of an eV or, in the widest, by over 2 eV, so levels may lie further from one edge or both than is given, and one just inside the true gap may be missed. The edges' error also passes into the formation energies of charged states, and of those with a shallow or localised carrier.", "The chemical potentials rest on energies at 0 K in r²SCAN, by our DFT code, of the elements, the host and any competing phases, each relaxed within its symmetry and searched for lower magnetic states in small cells. Those phases were picked from lists of known and predicted crystals by earlier calculations and learned potentials' estimates, so one may have been missed. Unmeasured cells that seem to be only the host with a little of the guest weren't counted.", "The formation energy depends only on the difference between the two chemical potentials, and other pairs may give the same."], "on HSE06": ["Our DFT code then relaxed the perfect cell and three of the defect's structures in HSE06, on the same lattice. The perfect cell's atoms moved by up to 0.01 Å, which gained 0.01 eV, and the defect's structures were given the same moves beforehand. The valence-band top and the gap of 3.87 eV are HSE06's by our DFT code for the crystal's own cell, whose atoms were relaxed likewise, but on a k-mesh and with its symmetry kept. That hardly changed the gap.", "At each structure's end our DFT code searched for a lower electronic state, with the net spin free. The atoms were held in that search, so it can miss a state that is lower only once they have moved. For the states that count it found none more than 0.03 eV lower.", "With r²SCAN, VASP also relaxed the states that are stable or nearly so in a larger supercell, of 160 atoms whose images lie 13.1 Å apart, and corrected them likewise. That changed their energies by −0.06 eV at +2, −0.03 eV at +1 and +0.01 eV at 0. HSE06 wasn't run in that cell, and its energies at those charges are given the same changes. Any other charge takes the change of the nearest one that was repeated.", "As the Fermi level rises through the gap, the defect's charge goes from +2 to +1, then 0. (+2/+1) lies 1.52 eV above the valence-band top and 2.35 eV below the conduction-band bottom. (+1/0) lies 2.00 eV above the valence-band top and 1.86 eV below the conduction-band bottom. No negative state was found to be stable in the gap.", "Counting from the valence-band top, the study from r²SCAN's energies, in the same gap, has (+2/+1) at 1.39 eV; (+1/0) at 1.97 eV.", "At a charge of +2, it has 4 O at 2.05 to 2.08 Å, where Mg had 4 O at 1.97 Å. At a charge of +1, with one unpaired electron and 86% of the atoms' spin on one Pb and four O, it has 4 O at 2.17 to 2.21 Å, where Mg had 4 O at 1.97 Å. At a charge of 0, it has 4 O at 2.26 to 2.52 Å, where Mg had 4 O at 1.97 Å, and one O atom has moved 0.7 Å away from the defect's site.", "The defect's own relaxation in HSE06 gained 0.02 eV at +2, 0.02 eV at +1 and 0.03 eV at 0.", "At a charge of 0 the defect can capture a hole from the valence-band top, which frees 2.00 eV. The atoms then move, by 3.6 amu^½ Å in mass-weighted distance, and give 1.05 eV to phonons, so the emission peaks at 0.95 eV. Of that relaxation, 0.32 eV is the correction for the cell's size, mostly for the ions' polarisation beyond it. The motion and its forces are only those within the cell. By the forces that set off that motion, the phonons' mean energy is 47 meV, and so the Huang–Rhys factor is 23. That makes the band 0.52 eV wide at half its height in the cold, and 0.62 eV at 300 K. The two states' parabolas cross 0.21 eV up, which is the classical barrier to capture without light. Any error in HSE06's gap passes into these energies. Stiff modes rule the phonons' mean energy, so the Huang–Rhys factor is a lower bound. This hybrid's light, as it's calculated here, wasn't checked against measurement.", "HSE06 often makes so wide a gap too narrow, by a few tenths of an eV or, in the widest, by over 2 eV, so levels may lie further from one edge or both than is given, and one just inside the true gap may be missed."], "on DD-RSH-CAM": ["Our DFT code then relaxed the perfect cell and three of the defect's structures in DD-RSH-CAM, on the same lattice. The perfect cell's atoms moved by up to 0.01 Å, which gained 0.01 eV, and the defect's structures were given the same moves beforehand. The valence-band top and the gap of 5.73 eV are DD-RSH-CAM's by our DFT code for the crystal's own cell, whose atoms were relaxed likewise, but on a k-mesh and with its symmetry kept. That widened the gap by 0.01 eV. DD-RSH-CAM's share of exact exchange falls from 100% at short range to 30% at long range, which is the inverse of the crystal's electronic permittivity, and is half way between at 0.3 Å.", "At each structure's end our DFT code searched for a lower electronic state, with the net spin free. The atoms were held in that search, so it can miss a state that is lower only once they have moved. For the states that count it found none more than 0.03 eV lower.", "With r²SCAN, VASP also relaxed the states that are stable or nearly so in a larger supercell, of 160 atoms whose images lie 13.1 Å apart, and corrected them likewise. That changed their energies by −0.06 eV at +2, −0.03 eV at +1 and +0.01 eV at 0. DD-RSH-CAM wasn't run in that cell, and its energies at those charges are given the same changes. Any other charge takes the change of the nearest one that was repeated.", "As the Fermi level rises through the gap, the defect's charge goes from +2 to +1, then 0. (+2/+1) lies 2.88 eV above the valence-band top and 2.85 eV below the conduction-band bottom. (+1/0) lies 3.38 eV above the valence-band top and 2.35 eV below the conduction-band bottom. No negative state was found to be stable in the gap.", "Counting from the valence-band top, the study from r²SCAN's energies, in HSE06's gap of 3.9 eV, has (+2/+1) at 1.39 eV; (+1/0) at 1.97 eV. That puts (+2/+1) 2.48 eV and (+1/0) 1.90 eV below HSE06's conduction-band bottom.", "At a charge of +2, it has 4 O at 2.03 to 2.06 Å, where Mg had 4 O at 1.97 Å. At a charge of +1, with one unpaired electron and 91% of the atoms' spin on one Pb and four O, it has 4 O at 2.16 to 2.19 Å, where Mg had 4 O at 1.97 Å. At a charge of 0, it has 4 O at 2.24 to 2.54 Å, where Mg had 4 O at 1.97 Å, and one O atom has moved 0.7 Å away from the defect's site.", "The defect's own relaxation in DD-RSH-CAM gained 0.06 eV at +2, 0.05 eV at +1 and 0.05 eV at 0.", "At a charge of +1 the defect can capture a hole from the valence-band top, which frees 2.88 eV. The atoms then move, by 1.7 amu^½ Å in mass-weighted distance, and give 1.19 eV to phonons, so the emission peaks at 1.69 eV. Of that relaxation, 0.35 eV is the correction for the cell's size, mostly for the ions' polarisation beyond it. The motion and its forces are only those within the cell. By the forces that set off that motion, the phonons' mean energy is 65 meV, and so the Huang–Rhys factor is 18. That makes the band 0.65 eV wide at half its height in the cold, and 0.71 eV at 300 K. The two states' parabolas cross 0.60 eV up, which is the classical barrier to capture without light. Any error in DD-RSH-CAM's gap passes into these energies. Stiff modes rule the phonons' mean energy, so the Huang–Rhys factor is a lower bound. This hybrid's light, as it's calculated here, wasn't checked against measurement.", "In our tests on oxides of Zn, Cd or main-group metals, DD-RSH-CAM's gap was usually wider than the measured one, in nine of them by 0.7 eV on average. So this gap may be too wide, and levels may lie nearer one edge or both than is given."]}, "run_times": ["HSE06 single point, with a search for lower states, in our DFT code, 2 runs (64 atoms): 159 to 559 s each on 8 vCPUs (AMD EPYC, Intel Xeon).", "HSE06 relaxation, with a search for lower states, in our DFT code, 4 runs (64 atoms): 133 to 728 s each on 8 vCPUs (AMD EPYC, Intel Xeon).", "HSE06 band edges of the host in our DFT code (8 atoms): 12 s on 16 vCPUs (AMD EPYC).", "HSE06 relaxation of the host's own cell in our DFT code (8 atoms): 16 s on 8 vCPUs (AMD EPYC).", "HSE06 band edges of the host in our DFT code (8 atoms): 24 s on 8 vCPUs (AMD EPYC).", "DD-RSH-CAM single point, with a search for lower states, in our DFT code, 2 runs (64 atoms): 194 to 240 s each on 8 vCPUs (AMD EPYC, Intel Xeon).", "DD-RSH-CAM relaxation, with a search for lower states, in our DFT code, 4 runs (64 atoms): 191 to 726 s each on 8 vCPUs (AMD EPYC).", "DD-RSH-CAM band edges of the host in our DFT code (8 atoms): 14 s on 16 vCPUs (AMD EPYC).", "DD-RSH-CAM relaxation of the host's own cell in our DFT code (8 atoms): 81 s on 8 vCPUs (Intel Xeon).", "DD-RSH-CAM band edges of the host in our DFT code (8 atoms): 54 s on 8 vCPUs (Intel Xeon).", "HSE06 single point of a reference in our DFT code, 2 runs (1 to 2 atoms): 18 to 24 s each on 8 vCPUs (AMD EPYC).", "r²SCAN single point, with a search for lower states, in our DFT code, 4 runs (64 atoms): 29 to 138 s each on 8 vCPUs (AMD EPYC).", "r²SCAN single point of a reference in our DFT code, 2 runs (1 to 2 atoms): 4 s each on 8 vCPUs (AMD EPYC).", "G₀W₀ of the host in our DFT code (8 atoms): 10 s on 16 vCPUs (AMD EPYC).", "G₀W₀ of a doped supercell in our DFT code, 2 runs (64 atoms): 34 to 106 s each on 16 vCPUs (AMD EPYC)."]}